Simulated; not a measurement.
{"formula": "Sc4HfN4", "space_group": "R-3m", "property": "orbital make-up of the electronic states", "method": {"name": "r²SCAN, with Löwdin's projections of the states", "program": "our DFT code", "known_error": "In our tests on 61 crystals, our DFT code and VASP agreed within 0.05 eV on a centre and 1 point on a share nine times in ten, but another choice of orbitals often changes a share by 10 to 60% of itself, and typically moves a centre by 0.1 eV, or by 0.3 for an early metal's d and 0.7 for a metal's p."}, "notes": ["Our DFT code projects the states on free atoms' orbitals, made orthogonal by Löwdin's method, and our own script averages over energy, so counts and shares are approximate.", "A shell's centre is the mean energy of the middle 80% of its filled states, over all its element's atoms, and its marks are the means around their 10% and 90% points. Its count includes its share of the bonds, so a formally empty shell has one too.", "What a shell has below the lowest energy that is counted, as in the 2s bands of N, O and F, is left out, so its count can be short.", "Energies are from the Fermi level, and states are counted down to −12 eV. A shell may have gaps between its marks, so its centre is a mean and needn't be a level. Weight in a distant band can pull a mark far out, and the centre too.", "Densities of states are of both spins, and are converged to about 5%, except beside narrow peaks and in dips. Those at the Fermi level are averaged over about 0.1 eV, so beside a steep edge they take in its tail.", "The rest of the states lies in shells that aren't named, such as most elements' outer s, or in no orbital, as between the atoms. Most metals' empty p shells aren't projected on, so their neighbours' counts and shares take in part of that weight.", "The d shell of Sc is wide enough to take in part of the neighbours' states, so its weight in the filled states and at the Fermi level can be too high.", "These states are calculated without spin–orbit coupling, which would split Hf 5d."], "values": {"filled_shells": {"Sc 3d": {"electrons_per_atom": 1.6, "centre_eV": -3.17, "lower_mark_eV": -5.5, "upper_mark_eV": -0.3}, "Hf 5d": {"electrons_per_atom": 2.2, "centre_eV": -4.84, "lower_mark_eV": -6.8, "upper_mark_eV": -1.0}, "N 2p": {"electrons_per_atom": 4.2, "centre_eV": -4.64, "lower_mark_eV": -6.1, "upper_mark_eV": -3.5}}, "states_at_the_fermi_level_per_eV_per_atom": 0.36, "mean_states_per_eV_per_atom_in_ranges_from_the_fermi_level": {"−1.5 to 0 eV": 0.22, "−0.3 to 0 eV": 0.3, "0 to 0.3 eV": 0.4, "0 to 1.5 eV": 0.46}, "shares_at_the_fermi_level_percent": {"Sc 3d": 80, "Hf 5d": 8, "N 2p": 7, "the rest": 4}, "states_at_the_fermi_level_per_eV_per_atom_of_its_element": {"Sc 3d": 0.65, "Hf 5d": 0.26, "N 2p": 0.06}}, "structure": {"cell": {"a": 3.2, "c": 39.372}, "sites": [["Sc", "6c", 0, 0, 0.204], ["Sc", "6c", 0, 0, 0.3995], ["Hf", "3a", 0, 0, 0], ["N", "6c", 0, 0, 0.0999], ["N", "6c", 0, 0, 0.3012]], "relaxed_in": "r²SCAN", "starting_structure": "a calculated one, made by putting other elements into a structure from the Materials Project or the Crystallography Open Database and relaxing it with the learned potential PET-OMat"}, "ground_state": {"method": "r²SCAN", "program": "our DFT code", "energy_above_hull_meV_per_atom": 47, "magnetic_order": "none"}, "notes_on_the_results": {"notes": ["Within 1.5 eV of the Fermi level the density of states, per eV and atom and averaged over about 0.1 eV, is highest (0.69) at +0.55 eV. It stays above half of that from −0.08 to +1.33 eV. Within 1.5 eV of the Fermi level it is lowest (0.12) at −0.55 eV."]}, "run_times": {"this_property": ["Our DFT code, r²SCAN single point with density of states (9 atoms, 13×13×13 k-mesh, 24×24×24 k-mesh for the density of states): 38 s on 16 vCPUs (AMD EPYC)."]}}